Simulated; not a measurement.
{"formula": "Sr4Ti3IrO12", "space_group": "P4/m", "property": "surface energy and band edges", "of": {"face": "(1 1 0)", "terminations": ["Sr4O4, with 2 O at 1.78 Å beneath it as cut", "2 O, with Ti3IrO4 at 0.16 Å beneath it as cut"]}, "method": {"name": "r²SCAN on a slab, with HSE06 for the band edges that are marked so", "program": "dft", "known_error": "Magnets with a gap are untested, and on ten faces of other crystals ionisation energies were on average 0.8 eV too low in r²SCAN and 0.4 eV off in HSE06, and up to 1.7 and 1.1 too low."}, "notes": ["The slab was started in the crystal's magnetic order, and no other was tried at the face.", "The moments are sizes, for each element's outermost atoms, however deep those lie. Each is within a sphere whose radius is about 0.4 of its atom's shortest bond, so a change in that bond at the face changes the value by that alone.", "The cut breaks 26.0 Sr–O (2.64 to 2.94 Å), 4.9 Ti–O (1.94 to 1.96 Å) and 1.6 Ir–O (1.97 Å) bonds per nm², for the two new faces together.", "The slab's two sides differ, so its energy and stress are their means, and any pair of numbers is in the order of the terminations.", "The slab's atoms weren't shaken in DFT, so any distortion that orders the orbitals at the face may have been missed. In our tests with a U on six faces whose ions have a choice of orbitals, shaking lowered two surface energies, by 12 and 23%.", "The slab is bare and stoichiometric. A learned potential (PET-OMat) chose its cut and starting positions, from which r²SCAN relaxed it, with its middle held. A reconstruction may have been missed.", "The remaining notes are on the crystal's structure and ground state.", "The ground state's band edges weren't searched for again with spin–orbit coupling, so its gap with that may be too wide. The ground state's two gaps alone don't show whether spin–orbit coupling has inverted the bands.", "With spin–orbit coupling a gap in r²SCAN is usually too narrow, unless the bands are inverted, so it needn't be nearer the real one than the gap without.", "The magnetic orders were compared without spin–orbit coupling, which is strong on Ir, and can change which is lowest.", "r²SCAN can choose the wrong magnetic order, or give one to a crystal that really has none."], "caution": "Some of these results are doubtful; see the notes after them.", "values": {"mean_surface_energy_J_per_m2": 1.28, "ionisation_energy_eV": [2.74, 5.26], "electron_affinity_eV": [2.45, 4.97], "ionisation_energy_hse06_eV": [3.39, 6.14], "electron_affinity_hse06_eV": [1.84, 4.59], "mean_tensile_surface_stress_averaged_over_directions_N_per_m": 2.0, "outer_atoms_move_out_from_slab_middle_A": [{"O": 0.03, "Sr": -0.2}, {"O": -0.07}], "moment_within_spheres_of_topmost_atoms_μB": [{"Ir": 0.4}, {"Ir": 0.33}], "their_moment_within_spheres_in_the_crystal_μB": [{"Ir": 0.37}, {"Ir": 0.37}]}, "structure": {"cell": {"a": 5.506, "c": 7.903}, "sites": [["Sr", "4i", 0, 0.5, 0.2444], ["Ti", "1a", 0, 0, 0], ["Ti", "1b", 0, 0, 0.5], ["Ti", "1c", 0.5, 0.5, 0], ["Ir", "1d", 0.5, 0.5, 0.5], ["O", "2g", 0, 0, 0.2496], ["O", "2h", 0.5, 0.5, 0.2441], ["O", "4j", 0.2306, 0.2676, 0], ["O", "4k", 0.2246, 0.7278, 0.5]], "relaxed_in": "r²SCAN", "starting_structure": "a calculated one from the Open Quantum Materials Database", "slab": {"atoms": 120, "thickness_A": 23.4, "surface_cell": {"a": 7.79, "b": 7.9, "gamma": 90.0}}}, "ground_state": {"method": "r²SCAN", "program": "dft", "energy_above_hull_meV_per_atom": 0, "magnetic_order": "antiferromagnetic"}, "notes_on_the_results": {"notes": ["Those differ slightly, which adds to the error of any difference between the runs, and can by itself fail a check.", "The values leave out spin–orbit coupling, which takes the crystal's gap from 0.29 to 0.12 eV, and can move both band edges. If it inverts the bands, the real face may have states that cross the gap.", "The remaining notes are on the crystal's structure and ground state.", "The crystal's relaxation began in space group P-1 with 20 atoms in the primitive cell, and ended within 0.03 Å of the higher symmetry of space group P4/m.", "Without a U, the gap in r²SCAN of a compound with moments on an open d shell can be several times too narrow.", "Spin–orbit coupling takes the ground state's largest spin moment from 0.37 to 0.09 μB."]}, "run_times": {"this_property": ["The learned potential PET-OMat, first guess at the structure, which DFT may not use (40 atoms): 8 s on 4 vCPUs (AMD EPYC).", "The learned potential PET-OMat, screening and relaxations of candidate slabs, 4 runs: from 2.3 min (at most 96 atoms, 1 face) to 17 min (at most 200 atoms, 9 faces) on 16 vCPUs (AMD EPYC), summing to 25 min.", "r²SCAN single point, 16 runs (spin-polarised): from 67 s (40 atoms, 84 k-points) to 30 min (120 atoms, 16 k-points, cell with vacuum) on 16 vCPUs (Intel Xeon), summing to 2.2 h.", "r²SCAN relaxation in a fixed cell, 7 runs (spin-polarised, cell with vacuum): from 5.8 min (120 atoms, 6 k-points, 7 steps) to 23 min (120 atoms, 25 k-points, 6 steps) on 16 vCPUs (Intel Xeon), summing to 88 min.", "HSE06 single point with band energies (40 atoms, 16 k-points, bands at 4 k-points, spin-polarised): 2.1 min on 32 vCPUs (AMD EPYC).", "r²SCAN single point with band energies, 4 runs (spin-polarised): from 26 s (40 atoms, 16 k-points, bands at 1 k-point) to 34 min (120 atoms, 16 k-points, bands at 20 k-points, cell with vacuum) on 16 vCPUs (Intel Xeon), summing to 47 min.", "HSE06 single point, 2 runs (80 atoms, 9 k-points, spin-polarised, cell with vacuum): 12 to 20 min each on 16 vCPUs (Intel Xeon).", "HSE06 single point (80 atoms, 6 k-points, spin-polarised, cell with vacuum): 1.8 h on 32 vCPUs (Intel Xeon).", "Together these used 146 vCPU-hours.", "These runs were for 3 cuts of its faces together."]}}